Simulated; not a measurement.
{"stack_from_the_bottom_up": "Cu(111) | 7 atomic planes of Ti-terminated TiN(111) | Cu(111)", "subject": "The electrical resistance and the adhesion of a thin crystalline layer between two conductors, as at the floor of a via in a chip's wiring.", "series": ["Conductors on both sides of 7 atomic planes of Ti-terminated TiN(111) (what changes is the conductor, and with it the match of the lattices)", "Liners between two crystals of Cu(111) (what changes is the liner, which is one sheet, a film of about 1 nm, or a few such films)"], "method": {"structure": "Plane-wave PAW r²SCAN in our DFT code, at 0 K, with a smooth cutoff centred on 510 eV and no spin–orbit coupling. The slab has 193 atoms and 71 Å², with vacuum beyond it and a dipole correction. Its crystals share one plane lattice, at which each bulk was relaxed along the normal. Each lead's outer planes keep that bulk's spacing, and the upper ones move as one block. The rest was relaxed with 12 k-points in the plane and 0.2 eV of Gaussian smearing, without spin.", "search": "The learned potentials PET-MAD-XS and PET-MAD proposed forms, in 405 relaxations and short anneals. Those varied each crystal's translation and twin, and the number of each lead's atoms at its face (by whole formula units), which come from or go to its bulk. 2 of 2 independent searches ended within 0.01 J/m² of PET-MAD's lowest. r²SCAN relaxed 6 forms, and the lowest that kept both leads' crystals whole is given. The faces, their terminations and orientation, and the repeat were chosen, and not searched. The interfaces were kept sharp, so mixing and reaction weren't tried.", "resistance": "Landauer transmission at zero bias between two semi-infinite perfect crystals, from plane-wave PAW DFT in our DFT code, in r²SCAN, PBEsol and LAK (the meta-GGA of Lebeda, Aschebrock and Kümmel), all on one structure. The junction's potential comes from a slab of 323 atoms, with about 15 Å or more of each crystal, k-points that span 38 Å or more, a Gaussian smearing of 0.1 eV and no search for lower electronic states. Each crystal's potential comes from a bulk run of its own. The plane waves fade out smoothly around 510 eV in r²SCAN, 480 eV in PBEsol and 570 eV in LAK. The conductance per area, G, is averaged over the electrons' energies at 300 K, with the atoms at rest, and is summed over 74 inequivalent k-points in r²SCAN, on a fixed mesh of 12×12. With G₁ and G₂ the perfect crystals' ballistic conductances, the specific resistance is 1/G − (1/G₁ + 1/G₂)/2, a formula that takes the arriving electrons' directions to be randomised. 1 fΩ m² is 10⁻¹⁵ Ω m².", "adhesion": "The work of adhesion parts two materials. A bare lead is left with a perfect, pure face, for which any atoms come from or go to its bulk, and a film stays on its other side. The stack has the same layers from both ends, so only its upper side was parted. Each half keeps the stack's plane lattice, and was shaken and relaxed by r²SCAN, with no search for reconstructions. The energies are single points with 28 k-points and 0.15 eV of smearing, extrapolated to none, each with a search for lower electronic states, which tries other magnetic orders in r²SCAN only. PBEsol and RPBE use r²SCAN's structures, scaled evenly to their own mean volume of the two leads."}, "checks_and_errors": {"resistance": "This method missed its lab check. On sharp joins of 27 pairs of elemental metals, the main method differed from the resistances measured in cold, mostly sputtered multilayers by a factor of 1.8 on average, with 16 too high, and several off by over threefold. A magnet counted by a quarter of the sum of its two spins' resistances. Without the 4 pairs that mix most in those samples the mean factor was 1.6. Where two pairs' measurements differ by over 75%, it ordered them rightly 83% of the time. Through a layer of h-BN it was many orders of magnitude under the one measurement, whose transferred sheet may not have been in clean contact. We found no usable measurement for a conducting liner, a residue or a compound's join. As a second code, SIESTA with TBtrans repeated 88 of our smaller junctions in PBEsol, on the same structures and by the same formula. Of those, 53 had a liner or residue, and 81 were drawn at random. It gave no result on 2 more. It hadn't finished 2 more. Our DFT code's whole resistance differed from SIESTA's by a median 1.9%, and by at most 17%.", "adhesion": "Works of adhesion missed our lab check, on 12 similar pairs, nearly all with Cu. Clean cells at 0 K differed from the measurements, most of which were made hot, by 99% of their size on average (10 too high).", "our_tests_of_these_stacks": "In 12 stacks, longer leads with refined k-points moved the resistance by under 4%, but by 9% through graphene. In eight, denser k-points moved the work by under 1%. Relaxing 4 Å more of each lead moved the work by up to 3%, and the resistance by up to 4% in six joins and by 5, 9 and 21% through three crystalline films. In 11 such stacks drawn at random, a search of twice the effort from another seed found a form over 0.01 J/m² lower once, by 0.08 J/m². The match matters more: Mo(001) | TiN(001) | Mo(001) had about three times the resistance and twice the adhesion with Mo[100] along TiN[110], atom for atom, as with their cube axes aligned, at 8:9 cells.", "limits": "The film has no vacancies or grain boundaries, and its atoms are at rest, so it lacks a real film's own resistivity, and its resistance needn't rise with its thickness. A real liner is often amorphous, off its formula or oxidised. A small repeat has no widely spaced misfit dislocations, and fixes the crystals' orientation and strain."}, "layers_in_r²SCAN": {"lower Cu": {"crystal": "fcc", "surface_cells": 13, "principal_strains_in_the_plane_percent": [-0.5, -0.5], "strain_along_the_normal_percent": 0.4}, "TiN": {"crystal": "rock salt", "surface_cells": 9, "principal_strains_in_the_plane_percent": [1.0, 1.0], "height_from_its_lowest_atom_to_its_highest_A": 7.16, "mean_and_largest_distance_of_an_atom_from_its_crystal's_site_A": [0.04, 0.1], "least_angle_between_its_closest_rows_of_metal_atoms_and_those_of_the_crystal_below_deg": 14}, "upper Cu": {"crystal": "fcc", "surface_cells": 13, "principal_strains_in_the_plane_percent": [-0.5, -0.5], "strain_along_the_normal_percent": 0.4, "least_angle_between_its_closest_rows_of_metal_atoms_and_those_of_the_crystal_below_deg": 14, "orientation": "the lower lead's"}, "atoms_added_to_the_lower_and_the_upper_lead's_perfect_face": [0, 0]}, "resistance": {"by_method": {"r²SCAN": {"specific_resistance_fOhm_m2": 3.88, "conductance_per_fOhm_m2": 0.2093, "perfect_crystal's_ballistic_conductance_per_fOhm_m2": 1.12, "percent_of_channels_reflected": 81.2, "change_in_the_resistance_on_every_other_k_point_percent": 0.3}, "PBEsol": {"specific_resistance_fOhm_m2": 3.66, "conductance_per_fOhm_m2": 0.2195, "perfect_crystal's_ballistic_conductance_per_fOhm_m2": 1.11, "percent_of_channels_reflected": 80.3, "change_in_the_resistance_on_every_other_k_point_percent": 0.1}, "LAK": {"specific_resistance_fOhm_m2": 4.08, "conductance_per_fOhm_m2": 0.2011, "perfect_crystal's_ballistic_conductance_per_fOhm_m2": 1.11, "percent_of_channels_reflected": 81.9, "change_in_the_resistance_on_every_other_k_point_percent": -0.7}}, "range_across_methods_as_percent_of_their_mean": 10.8, "what_it_adds_to_a_via_of_10_by_10_nm_in_r²SCAN_ohm": 38.8}, "adhesion": {"TiN | upper Cu": {"work_of_adhesion_J_m2": {"r²SCAN": 3.7, "PBEsol": 3.89, "RPBE": 3.01}, "work_functions_of_the_parted_faces_in_r²SCAN_eV": {"lower half": 4.53, "upper half": 4.87}}}, "other_low_forms": [{"r²SCAN_energy_over_the_given_form_J_m2": 0.004, "r²SCAN_specific_resistance_fOhm_m2": 3.84}], "bonds_and_charges_in_r²SCAN": {"lower Cu | TiN": {"spacing_of_the_two_first_layers_A": 2.23, "their_ranges_of_heights_A": [0.31, 0.04], "pairs_of_the_two_materials": {"Cu-N": {"shortest_A": 3.34}, "Cu-Ti": {"shortest_A": 2.44, "within_3.32_A": {"per_nm2": 47.7, "mean_A": 2.82}}}, "atoms_at_the_interface": {"lower Cu": {"Cu": {"atoms": 13, "mean_bader_charge_e": -0.33}}, "TiN": {"Ti": {"atoms": 9, "mean_bader_charge_e": 1.47}}}}, "TiN | upper Cu": {"spacing_of_the_two_first_layers_A": 2.23, "their_ranges_of_heights_A": [0.04, 0.3], "pairs_of_the_two_materials": {"N-Cu": {"shortest_A": 3.34}, "Ti-Cu": {"shortest_A": 2.44, "within_3.32_A": {"per_nm2": 47.7, "mean_A": 2.82}}}, "atoms_at_the_interface": {"TiN": {"Ti": {"atoms": 9, "mean_bader_charge_e": 1.47}}, "upper Cu": {"Cu": {"atoms": 13, "mean_bader_charge_e": -0.33}}}}, "the leads' deeper relaxed planes": {"lower Cu": {"Cu": {"atoms": 26, "mean_bader_charge_e": 0.0}}, "upper Cu": {"Cu": {"atoms": 26, "mean_bader_charge_e": 0.0}}}, "net_bader_charge_e_per_nm2": {"lower Cu": -6.2, "TiN": 12.3, "upper Cu": -6.2}}, "notes": ["r²SCAN found moments of up to 0.7 μB in the lower half, counting the slab's far faces.", "PBEsol found moments of up to 0.6 μB in the lower half, counting the slab's far faces.", "RPBE found moments of up to 0.7 μB in the lower half, counting the slab's far faces."], "structure": {"about": "The relaxed slab. Its first 26 atoms and its next 26 are perfect crystal, which the lower and the upper lead continue.", "cell_A": [[9.0703, 0.0, 0.0], [-4.5351, 7.8551, 0.0], [0.0, 0.0, 42.0]], "atoms_A": [["Cu", 4.884, 4.028, 8.572], ["Cu", 4.186, 6.445, 8.572], ["Cu", 8.024, 1.007, 8.572], ["Cu", -1.744, 3.424, 8.572], ["Cu", -2.442, 5.841, 8.572], ["Cu", 1.395, 0.403, 8.572], ["Cu", 0.698, 2.82, 8.572], ["Cu", 0.0, 5.237, 8.572], ["Cu", -0.698, 7.654, 8.572], ["Cu", 3.14, 2.216, 8.572], ["Cu", 2.442, 4.632, 8.572], ["Cu", 1.744, 7.049, 8.572], ["Cu", 5.582, 1.611, 8.572], ["Cu", 3.837, 5.035, 6.5], ["Cu", 3.14, 7.452, 6.5], ["Cu", 6.977, 2.014, 6.5], ["Cu", 6.279, 4.431, 6.5], ["Cu", -3.489, 6.848, 6.5], ["Cu", 0.349, 1.41, 6.5], ["Cu", -0.349, 3.827, 6.5], ["Cu", -1.047, 6.244, 6.5], ["Cu", 2.791, 0.806, 6.5], ["Cu", 2.093, 3.223, 6.5], ["Cu", 1.395, 5.64, 6.5], ["Cu", 5.233, 0.201, 6.5], ["Cu", 4.535, 2.618, 6.5], ["Cu", 6.631, 0.566, 32.612], ["Cu", 5.933, 2.983, 32.612], ["Cu", 5.235, 5.4, 32.612], ["Cu", 4.537, 7.817, 32.612], ["Cu", -0.695, 2.378, 32.612], ["Cu", -1.393, 4.795, 32.612], ["Cu", -2.091, 7.212, 32.612], ["Cu", 1.747, 1.774, 32.612], ["Cu", 1.049, 4.191, 32.612], ["Cu", 0.351, 6.608, 32.612], ["Cu", 4.189, 1.17, 32.612], ["Cu", 3.491, 3.587, 32.612], ["Cu", 2.793, 6.004, 32.612], ["Cu", 3.142, 7.414, 34.684], ["Cu", 6.979, 1.976, 34.684], ["Cu", 6.282, 4.393, 34.684], ["Cu", -3.486, 6.809, 34.684], ["Cu", 0.351, 1.371, 34.684], ["Cu", -0.346, 3.788, 34.684], ["Cu", -1.044, 6.205, 34.684], ["Cu", 2.793, 0.767, 34.684], ["Cu", 2.095, 3.184, 34.684], ["Cu", 1.398, 5.601, 34.684], ["Cu", 5.235, 0.163, 34.684], ["Cu", 4.537, 2.58, 34.684], ["Cu", 3.84, 4.997, 34.684], ["Cu", 8.002, 1.083, 14.852], ["Cu", 7.05, 3.394, 14.779], ["Cu", 1.647, 0.375, 14.796], ["Cu", 0.699, 2.713, 14.877], ["Cu", -0.148, 4.998, 14.803], ["Cu", -0.563, 7.412, 14.775], ["Cu", 3.206, 2.246, 14.873], ["Cu", 2.35, 4.659, 14.875], ["Cu", 1.821, 7.004, 14.852], ["Cu", 5.503, 1.535, 14.853], ["Cu", 4.746, 4.238, 14.797], ["Cu", 4.295, 6.666, 14.774], ["Cu", 6.96, 1.985, 12.716], ["Cu", 6.243, 4.41, 12.624], ["Cu", -3.487, 6.869, 12.625], ["Cu", 0.368, 1.376, 12.747], ["Cu", -0.379, 3.756, 12.707], ["Cu", -1.031, 6.209, 12.628], ["Cu", 2.85, 0.803, 12.704], ["Cu", 2.089, 3.213, 12.763], ["Cu", 1.356, 5.622, 12.749], ["Cu", 5.248, 0.191, 12.716], ["Cu", 4.539, 2.64, 12.747], ["Cu", 3.792, 5.08, 12.705], ["Cu", 3.122, 7.464, 12.716], ["Cu", 5.923, 2.998, 10.624], ["Cu", 5.218, 5.429, 10.61], ["Cu", 9.057, -0.002, 10.624], ["Cu", -0.699, 2.395, 10.64], ["Cu", -1.396, 4.813, 10.61], ["Cu", -2.09, 7.249, 10.61], ["Cu", 1.743, 1.806, 10.657], ["Cu", 1.043, 4.216, 10.658], ["Cu", 0.356, 6.641, 10.624], ["Cu", 4.19, 1.206, 10.639], ["Cu", 3.481, 3.617, 10.658], ["Cu", 2.775, 6.036, 10.64], ["Cu", 6.624, 0.594, 10.631], ["Ti", 3.606, 0.625, 17.031], ["Ti", 6.631, 0.59, 17.051], ["Ti", 0.557, 0.604, 17.034], ["Ti", -2.436, 5.827, 17.014], ["Ti", 0.61, 5.842, 17.035], ["Ti", 3.578, 5.807, 17.032], ["Ti", 5.121, 3.178, 17.033], ["Ti", -0.896, 3.193, 17.032], ["Ti", 2.096, 3.209, 17.047], ["N", -0.927, 6.706, 18.129], ["N", 2.102, 6.701, 18.167], ["N", 5.114, 6.695, 18.127], ["N", 6.638, 4.078, 18.128], ["N", 0.589, 4.09, 18.156], ["N", 3.614, 4.072, 18.156], ["N", 5.118, 1.457, 18.167], ["N", 8.139, 1.467, 18.167], ["N", 2.086, 1.461, 18.155], ["Ti", -2.442, 7.566, 19.336], ["Ti", 0.582, 7.572, 19.353], ["Ti", 3.609, 7.569, 19.353], ["Ti", 5.127, 4.953, 19.335], ["Ti", -0.93, 4.96, 19.337], ["Ti", 2.099, 4.957, 19.359], ["Ti", 3.609, 2.331, 19.358], ["Ti", 6.633, 2.338, 19.352], ["Ti", 0.581, 2.337, 19.358], ["N", -2.439, 5.826, 20.582], ["N", 0.586, 5.828, 20.592], ["N", 3.61, 5.826, 20.592], ["N", 5.121, 3.206, 20.592], ["N", -0.928, 3.209, 20.592], ["N", 2.097, 3.208, 20.592], ["N", 3.607, 0.587, 20.591], ["N", 6.632, 0.589, 20.602], ["N", 0.583, 0.589, 20.592], ["Ti", 5.119, 6.701, 21.831], ["Ti", -0.923, 6.698, 21.831], ["Ti", 2.1, 6.705, 21.848], ["Ti", 3.612, 4.079, 21.825], ["Ti", 6.63, 4.077, 21.831], ["Ti", 0.584, 4.084, 21.826], ["Ti", 2.094, 1.459, 21.825], ["Ti", 5.123, 1.455, 21.847], ["Ti", 8.137, 1.463, 21.848], ["N", 5.124, 4.949, 23.016], ["N", -0.925, 4.958, 23.017], ["N", 2.108, 4.954, 23.028], ["N", 3.604, 2.325, 23.028], ["N", 6.626, 2.338, 23.055], ["N", 0.579, 2.343, 23.028], ["N", -2.444, 7.57, 23.016], ["N", 0.586, 7.564, 23.056], ["N", 3.614, 7.576, 23.056], ["Ti", 3.636, 5.811, 24.149], ["Ti", -2.438, 5.826, 24.132], ["Ti", 0.587, 5.79, 24.153], ["Ti", 2.097, 3.207, 24.136], ["Ti", 5.089, 3.223, 24.152], ["Ti", -0.928, 3.237, 24.15], ["Ti", 0.615, 0.609, 24.152], ["Ti", 3.582, 0.574, 24.149], ["Ti", 6.63, 0.591, 24.17], ["Cu", 3.493, 3.694, 26.308], ["Cu", 2.545, 6.028, 26.389], ["Cu", 6.648, 0.581, 26.613], ["Cu", 6.211, 3.011, 26.405], ["Cu", 5.26, 5.324, 26.331], ["Cu", 4.432, 7.595, 26.408], ["Cu", -0.557, 2.168, 26.384], ["Cu", -1.315, 4.872, 26.331], ["Cu", -2.165, 7.261, 26.332], ["Cu", 1.841, 1.752, 26.308], ["Cu", 0.983, 4.162, 26.31], ["Cu", 0.218, 6.849, 26.411], ["Cu", 4.34, 1.408, 26.383], ["Cu", 4.569, 2.651, 28.478], ["Cu", 3.823, 5.031, 28.437], ["Cu", 3.142, 7.392, 28.558], ["Cu", 7.017, 1.996, 28.558], ["Cu", 6.3, 4.421, 28.467], ["Cu", -3.467, 6.798, 28.467], ["Cu", 0.398, 1.327, 28.477], ["Cu", -0.349, 3.766, 28.435], ["Cu", -1.059, 6.215, 28.468], ["Cu", 2.833, 0.785, 28.435], ["Cu", 2.101, 3.194, 28.421], ["Cu", 1.34, 5.604, 28.48], ["Cu", 5.221, 0.198, 28.557], ["Cu", 5.585, 1.594, 30.574], ["Cu", 4.889, 4.011, 30.544], ["Cu", 4.203, 6.409, 30.56], ["Cu", 8.042, 0.977, 30.573], ["Cu", -1.734, 3.408, 30.559], ["Cu", -2.435, 5.812, 30.553], ["Cu", 1.414, 0.37, 30.544], ["Cu", 0.709, 2.789, 30.526], ["Cu", -0.001, 5.2, 30.545], ["Cu", -0.702, 7.621, 30.56], ["Cu", 3.146, 2.19, 30.526], ["Cu", 2.446, 4.601, 30.527], ["Cu", 1.744, 7.013, 30.574], ["Cu", -2.457, 5.821, 14.571]]}, "run_times": ["r²SCAN relaxation of a bulk crystal, in our DFT code, 2 runs (1 to 2 atoms): 4 to 5 s each on 8 vCPUs (AMD EPYC).", "r²SCAN relaxation of the bulk crystals on their common plane lattice, in our DFT code (1 atoms): 34 s on 8 vCPUs (AMD EPYC).", "search for the stack's forms with the learned potentials PET-MAD-XS and PET-MAD, 2 runs (193 atoms): 898 to 1,402 s each on 16 vCPUs (AMD EPYC).", "r²SCAN relaxation of the stack, in our DFT code, 6 runs (191 to 193 atoms): 29 to 58 s each on one H200.", "r²SCAN single point of a strained bulk crystal, in our DFT code (1 atoms): 19 s on 8 vCPUs (AMD EPYC).", "r²SCAN single point, in our DFT code, 5 runs (65 to 193 atoms): 38 to 493 s each on one H200.", "r²SCAN relaxation of one of the parted halves, in our DFT code, 3 runs (65 to 128 atoms): 10 to 88 s each on one H200.", "PBEsol relaxation of a bulk crystal, in our DFT code (1 atoms): 6 s on 8 vCPUs (AMD EPYC).", "PBEsol single point, in our DFT code, 3 runs (65 to 193 atoms): 31 to 76 s each on one H200.", "RPBE relaxation of a bulk crystal, in our DFT code (1 atoms): 6 s on 8 vCPUs (AMD EPYC).", "RPBE single point, in our DFT code, 3 runs (65 to 193 atoms): 24 to 78 s each on one H200.", "r²SCAN transmission in our DFT code, 2 runs (323 atoms): 170 to 178 s each on one H200.", "PBEsol transmission in our DFT code (323 atoms): 141 s on one H200.", "LAK transmission in our DFT code (323 atoms): 193 s on one H200."]}